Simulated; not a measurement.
{"formula": "Y2P4O13", "space_group": "C222_1", "property": "second-order optical susceptibility", "method": {"name": "r²SCAN perturbation theory to third order, for the electrons at low frequency with the ions held", "program": "The DFT code, with our own scripts for the figures over directions", "known_error": "In our tests on 17 crystals with gaps over 1.5 eV in r²SCAN, a main entry was typically 15% from the one measured with infrared light and at worst 3 times it, in NaNO₂, and small entries were far rougher."}, "notes": ["The response has local fields but no excitons, and keeps r²SCAN's own gap, which is about 6.4 eV on its k-mesh, though a mesh can miss the band edges.", "d is half of χ⁽²⁾, in Voigt's notation with x, y and z along a, b and c. Symmetry, and Kleinman's at low frequency, gives the entries that aren't listed, and all change sign in the inverted crystal.", "A powder's d is Kurtz and Perry's root mean square over orientations, which ignores phase matching. The largest d is a size, without its sign.", "Miller's ratio is the powder's d over the cube of the mean linear susceptibility.", "The remaining notes are on the crystal's structure and ground state.", "The gap in r²SCAN is typically 20 to 30% too narrow, by our tests."], "caution": "The crystal's structure or ground state is in some doubt; see the notes after the results.", "values": {"powder_d_pm_per_V": 0.03, "largest_d_with_pump_and_harmonic_polarised_alike_pm_per_V": 0.05, "light_polarised_for_that_d": "at θ = 55° from z and φ = 45° from x", "d_pm_per_V": {"d14": -0.04}, "refractive_indices_for_light_polarised": {"along a": 1.593, "along b": 1.621, "along c": 1.645}, "miller_ratio_pm_per_V": 0.008}, "structure": {"cell": {"a": 7.041, "b": 17.35, "c": 8.588}, "sites": [["Y", "8c", 0.2502, 0.1465, 0.1467], ["P", "8c", 0.2138, 0.4359, 0.2737], ["P", "8c", 0.2407, 0.1594, 0.5008], ["O", "4b", 0, 0.4109, 0.25], ["O", "8c", 0.0789, 0.3518, 0.9032], ["O", "8c", 0.0787, 0.1574, 0.3828], ["O", "8c", 0.2044, 0.0837, 0.6062], ["O", "8c", 0.2092, 0.1162, 0.8962], ["O", "8c", 0.2336, 0.4797, 0.7017], ["O", "8c", 0.244, 0.2278, 0.6067]], "relaxed_in": "r²SCAN", "starting_structure": "a calculated one from the Materials Project"}, "ground_state": {"method": "r²SCAN", "program": "dft", "energy_above_hull_meV_per_atom": 7, "magnetic_order": "none"}, "notes_on_the_results": {"notes": ["The remaining notes are on the crystal's structure and ground state.", "Learned potentials relaxed some other structures of this formula and put them higher, and DFT didn't calculate them, so one may still be lower."]}, "run_times": {"this_property": ["r²SCAN DFPT Raman tensors and χ⁽²⁾ with their ground state (38 atoms, 6 k-points, 24-point k-mesh for the density and further k-points of its own for the field's response): 2.0 min on 16 vCPUs (AMD EPYC)."]}}